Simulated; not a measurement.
{"formula": "Ta2PdS6", "space_group": "C2/m", "property": "point defect", "of": {"defect": "W on Ta's site"}, "method": {"name": "HSE06 supercell at one k-point, with the atoms held where r²SCAN+rVV10 left them after a search in PBEsol, and corrected for its size", "program": "VASP 6.6.1, with our DFT code for the band gap and the permittivities, our DFT code for the step to the valence-band top, and pydefect 0.10.1 for the correction", "known_error": "Twenty donors' levels were 0.13 eV from measured ones on average, but the eight deeper than 0.1 eV were 0.3 off and the worst 1.2; those tests had no host whose gap r²SCAN closes. Any check of this hybrid's levels against measurement, here or in the notes, used r²SCAN's step from the supercell's highest filled level to the valence-band top. None was repeated with the hybrid's own step, which is used here. That step is calculated in our DFT code, and is taken to be the same in VASP."}, "notes": ["Charges from +1 to −1 were calculated, in a supercell of 54 atoms whose images lie 9.8 Å apart. There, at one mean-value k-point, away from Γ, VASP relaxed eleven defect structures with PBEsol, and then, with r²SCAN+rVV10, the best at each charge that the defect held. A relaxation stops, often at its first step in the second functional, once it is predicted to gain under 4 meV more in the first or 8 meV in the second, and that gain is counted. One that runs out of steps may have up to 50 meV left. The size correction (after Kumagai and Oba) uses a static permittivity of 6 to 62 by axis, from our DFT code's perturbation theory with r²SCAN. That functional gives this crystal next to no gap, so the permittivity is a rough one, from a coarse k-mesh that avoids the points of high symmetry, and with the response to a field in HSE06.", "Only the nearest neighbours are listed, so longer bonds may be left out.", "Spin–orbit coupling is left out, though it is strong in the 5d shell of W, so any level or spin that involves that shell is less sure."], "caution": "The crystal's structure or ground state is in some doubt; see the notes after the results.", "values": {"host_band_gap_eV": 0.3, "stable_charges": [1, 0], "further_charges_may_be_stable": true, "transition_levels": [{"charges": "+1/0", "above_valence_band_eV": 0.18, "below_conduction_band_eV": 0.13}]}, "structure": {"cell": {"a": 11.893, "b": 3.278, "c": 9.992, "beta": 115.71}, "sites": [["Pd", "2a", 0, 0, 0], ["Ta", "4i", 0.3151, 0, 0.7059], ["S", "4i", 0.0128, 0, 0.241], ["S", "4i", 0.2172, 0, 0.1277], ["S", "4i", 0.3397, 0, 0.4592]], "relaxed_in": "r²SCAN+rVV10", "starting_structure": "a measured one from the Crystallography Open Database"}, "ground_state": {"method": "r²SCAN+rVV10", "program": "our DFT code", "energy_above_hull_meV_per_atom": 0, "magnetic_order": "none"}, "notes_on_the_results": {"notes": ["VASP then ran HSE06 on three of the defect's structures and on the perfect cell, with the atoms held. Those are the states that were stable in r²SCAN or might become so, with any other spin that lay lowest in PBEsol but that neither of the two could hold, and the hybrid hasn't tested any other charge. The valence-band top is the perfect cell's highest level, moved by HSE06's own step from its k-point to the true top, and the gap of 0.3 eV is HSE06's by our DFT code. The step from the perfect cell's highest filled level to the valence-band top is 0.70 eV, by two HSE06 runs in our DFT code on r²SCAN+rVV10's structures: the perfect supercell at its one k-point, and the crystal's own cell on a k-mesh. Having only one k-point shifts that level, usually downwards through the exact exchange, and counting the step from it cancels that error.", "As the Fermi level rises through the gap, the defect's charge goes from +1 to 0. (+1/0) lies 0.18 eV above the valence-band top and 0.13 eV below the conduction-band bottom. No negative state was found to be stable in the gap (though the crossing (0/−1) lies only 0.23 eV inside the conduction band).", "Counting from the valence-band top, the study from r²SCAN+rVV10's energies, in the same gap, has (+1/0) at 0.26 eV.", "At a charge of +1, it has 7 S at 2.43 to 2.56 Å, where Ta had 7 S at 2.48 to 2.60 Å. At a charge of 0, with one unpaired electron and 61% of the atoms' spin on one W, it has 7 S at 2.43 to 2.54 Å, where Ta had 7 S at 2.48 to 2.60 Å.", "Where W has a partly filled d or f shell, its levels are less sure, since its structures and spins come from semilocal functionals, and a hybrid too can misplace such a shell. This method has missed carriers that trap themselves on low-spin Co in its oxides, so it may miss one on Pd here, and a level near a band edge may in truth be deeper. At a charge of −1 the extra electrons spread widely from each of the search's usual starting structures that settled in PBEsol, whose conduction band lies too low. A DX centre isn't ruled out.", "The remaining notes are on the crystal's structure and ground state.", "The ground state's bands, in r²SCAN+rVV10, touch or overlap only slightly, and that functional can close a real gap."]}, "run_times": {"this_property": ["Our DFT code, r²SCAN single point (9 atoms, 54 k-points): 6 s on 4 vCPUs (AMD EPYC).", "Our DFT code, r²SCAN single point (9 atoms, 525 k-points): 9 s on 16 vCPUs (AMD EPYC).", "Our DFT code, r²SCAN single point with band energies, 3 runs (9 atoms, 288 k-points): from 7 s (bands at 63 k-points) to 29 s (bands at 1,215 k-points) on 16 vCPUs, summing to 50 s.", "Our DFT code, r²SCAN single point with band energies (9 atoms, 288 k-points, bands at 25 k-points): 15 s on 4 vCPUs (AMD EPYC).", "Our DFT code, HSE06 single point with band energies, 3 runs (9 atoms, 108 k-points): from 2.1 min (bands at 6 k-points) to 2.4 min (bands at 11 k-points) on 16 vCPUs (AMD EPYC), summing to 6.8 min.", "Our DFT code, HSE06 single point (9 atoms, 108 k-points): 93 s on 16 vCPUs (AMD EPYC).", "Our DFT code, r²SCAN single point with band energies (9 atoms, 108 k-points, bands at 4 k-points): 9 s on 4 vCPUs (AMD EPYC).", "Our DFT code, r²SCAN DFPT permittivity and Born charges with their ground state, stopped by an error (9 atoms, 54 k-points): 70 s on 16 vCPUs (AMD EPYC).", "Our DFT code, HSE06 DFPT permittivity and Born charges with their ground state (9 atoms, 54 k-points): 29 min on 16 vCPUs (AMD EPYC).", "Our DFT code, r²SCAN DFPT Γ-point phonons with their ground state (9 atoms, 54 k-points): 3.5 min on 16 vCPUs (AMD EPYC).", "pydefect, finite-size charge corrections, 14 runs: 2 to 3 s each on 4 vCPUs (AMD EPYC), summing to 39 s.", "Our DFT code, HSE06 single point of the perfect supercell for the step to the valence-band top (54 atoms, 1 k-point): 24 s on 16 vCPUs (Intel Xeon).", "Our DFT code, HSE06 single point with band edges for the step to the valence-band top (9 atoms, 120 k-points): 39 s on 16 vCPUs (Intel Xeon).", "Its runs, timed or not, include those on the perfect crystal, and the semilocal search for the defect's structures."]}}